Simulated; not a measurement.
{"formula": "Sc2ZrTiO", "space_group": "P4/mmm", "property": "electric field gradients and quadrupole couplings", "method": {"name": "r²SCAN", "program": "dft", "known_error": "In our tests on 74 crystals, none a known magnet or with a U, 83 quadrupole couplings lay typically 10% from the measured ones, but small ones can be far off, and in four salts with nearly degenerate d orbitals Fe's Mössbauer splittings were mostly 1.6 to 3 times too large."}, "notes": ["The gradients are for atoms at rest. Vzz is the tensor's principal value of largest size. A coupling is the size of eQVzz/h, for the isotope's tabulated quadrupole moment Q (Stone, IAEA, INDC(NDS)-0833, 2021).", "The gradients are those of the magnetic state, whose order, uneven filling of the orbitals or slight distortion can give a site a gradient or an asymmetry that the structure's symmetry forbids. Where it makes a site's atoms differ, the largest is given. An NQR line leaves out the hyperfine field of that order, which would split it.", "The remaining notes are on the crystal's structure and ground state.", "r²SCAN can give a metal moments that are too large, or that the real one lacks, and can choose the wrong order."], "caution": "Some of these results are doubtful; see the notes after them.", "values": {"sites": {"Sc": {"Vzz_1e21_V_per_m2": 2.26, "asymmetry": 0.7, "Vzz_axis": "at right angles to c", "isotope": "45Sc", "quadrupole_coupling_size_MHz": 12.0, "highest_NQR_line_MHz": 2.44}, "Zr": {"Vzz_1e21_V_per_m2": -2.16, "asymmetry": 0.0, "isotope": "91Zr", "quadrupole_coupling_size_MHz": 9.18, "highest_NQR_line_MHz": 2.75}, "Ti": {"Vzz_1e21_V_per_m2": -0.33, "asymmetry": 0.0, "isotope": "49Ti", "quadrupole_coupling_size_MHz": 1.97, "highest_NQR_line_MHz": 0.421}, "O": {"Vzz_1e21_V_per_m2": 1.88, "asymmetry": 0.0, "isotope": "17O", "quadrupole_coupling_size_MHz": 1.16, "highest_NQR_line_MHz": 0.349}}}, "structure": {"cell": {"a": 4.366, "c": 4.632}, "sites": [["Sc", "2e", 0, 0.5, 0.5], ["Zr", "1a", 0, 0, 0], ["Ti", "1c", 0.5, 0.5, 0], ["O", "1b", 0, 0, 0.5]], "relaxed_in": "r²SCAN", "starting_structure": "a calculated one from the Alexandria database"}, "ground_state": {"method": "r²SCAN", "program": "dft", "energy_above_hull_meV_per_atom": 73, "magnetic_order": "antiferromagnetic"}, "notes_on_the_results": {"notes": ["At Zr, Ti and O, a coarser mesh of k-points may change the gradient by up to a quarter, or by 0.04 × 10²¹ V/m² where it is small."]}, "run_times": {"this_property": ["r²SCAN single point with electric field gradients, 2 runs (10 atoms, spin-polarised): 26 s (2,250 k-points) and 30 s (1,152 k-points) on 16 vCPUs (AMD EPYC)."]}}